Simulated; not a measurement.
{"fragment": "Si3H8", "formula": "Si3H8", "covered_by": "(Cp)*, 6 in the cell, or 3.6 a nm²", "abbreviations": {"Cp": "cyclopentadienyl, C5H5"}, "face": "tetragonal MoSi₂(112)", "about": "Part of a network of reactions for the thermal atomic layer deposition of MoSi2 on itself. The slab was cut from the crystal at rev-vdW-DF2's lattice (a = 3.215, c = 7.867 Å), and is 8.3 Å thick, with its lowest 57% of atoms held and Si outermost. In rev-vdW-DF2 it had the lowest surface energy of 19 endings of 9 low-index faces that aren't polar, each in its smallest cell, at chemical potentials midway between those of the film's equilibria with its two neighbouring solids. In rev-vdW-DF2's tests of this slab with Cl, CO and an adatom, a finer k-mesh than the energies' moved an energy of adsorption by up to 0.02 eV (1.8%), a wider cell (where the site was the same) by 0.03 eV (2.3%), and more held layers by 0.09 eV (7.4%), where the percentages are of those energies' mean size. Its outer atoms shift off their symmetric places, in patterns that lie within 0.02 eV a cell of one another. The film is taken to be this form of the crystal, though it may grow in another, or be amorphous.", "method": "Plane-wave PAW DFT in our DFT code. rev-vdW-DF2 made the structures and vibrations, from starts that learned potentials proposed, and r²SCAN+rVV10, optB88-vdW and RPBE are single points on those structures. optB88-vdW is close kin to rev-vdW-DF2, so their agreement shows little. RPBE has no dispersion, so it binds large fragments too weakly, to the slab and to each other. A star marks what is adsorbed. Energies are electronic, with no zero-point energy unless they say so. PET-MAD ran with D3 dispersion. The slab is Mo32Si80, with its lowest 64 atoms held, in a cell of 1.65 nm² by 30 Å, with a dipole correction. Its k-mesh is 2×2 shifted for structures and 2×2 shifted for energies, which are extrapolated from a Gaussian smearing of 0.2 eV. Each energy had a search for lower electronic states. rev-vdW-DF2's also tested for a magnet, and the other methods have spin only where it found one. In a bond or a structure the slab's atoms are marked (s) and the layer's (l), and z is from the slab's highest atom under the layer alone. Atoms count as bonded within 1.22 times the sum of their covalent radii plus 0.1 Å, and hollows of different stacking aren't told apart. Wavenumbers are with the slab held still, so by the reduced mass the stretch of a bond to one of its atoms is too low, by up to about half where that atom is much the lighter. The layer is held still too, so the stretch of a heavy atom's bond to one of its light atoms can be several times too low. The layer's copies are spectators, and whatever the equation names is added to them. Every structure has that same count, which stay whole on the slab but are arranged anew, and its energy is taken against the layer alone, as its own search arranged it, which needn't be the lowest way. What is added can squeeze the spectators into the rest of a small cell, which can cost more than on a wide face at this coverage. Only a metal atom that is added, bare or in a complex, may bond to spectators, and not if one of its ligands is their like. Any other bond to one counts as another species, and so as another step. Whether such a layer would form, or last at a process's temperature, isn't tested here.", "the_layer_alone_in_rev-vdW-DF2": {"copies_by_their_bonds": {"C to 1 Si": 6}}, "known_errors": ["Against 9 binding energies of H, O and small molecules on Ru, Rh and Ir, derived from measurements, the mean absolute error was 0.33 eV (29% of the mean size) in rev-vdW-DF2, 0.49 (43%) in r²SCAN+rVV10, 0.33 (29%) in optB88-vdW and 0.29 (25%) in RPBE. In rev-vdW-DF2, all of them were too strong. RPBE's error is mostly that of NH₃ and two alkanes, which it binds too weakly or not at all. In rev-vdW-DF2, 7 differences between them of over 0.2 eV (0.61 on average) were 25% off, and 100% had the right sign. So rev-vdW-DF2 missed our pass mark (0.2 eV and 25%, with differences under 50% off and 85% right in sign). Trends between faces are barely tested. No measured case had a halogen, a precursor or a large ligand, or was on Mo or a compound.", "That check is of clean faces. Among spectators only two values were checked, water's binding among O on Ru and CO's barrier to burning among O on Rh (with 0.44 of a layer, against the measured 0.5), and the mean absolute error was 0.18 eV (20% of the mean size) in rev-vdW-DF2, 0.33 (37%) in r²SCAN+rVV10, 0.18 (21%) in optB88-vdW and 0.27 (30%) in RPBE. These are too few for a pass.", "A lower arrangement may exist. A fragment that is no step's reactant has seldom had such a start.", "Of 161 random states and tops on covered faces, a search twice as long from another seed found one lower by over 0.1 eV for 29 (18%), by 1.12 eV at most, and only a higher one for 25. It found one for 1 of the 2 that had none.", "In 14 random cases with no spin in the narrower cells, VASP's r²SCAN+rVV10 gave the saddles' heights over their two ends within 0.008 eV of this program's on average (1.0% of their mean size), and 0.04 eV at worst."], "search": "The learned potential PET-MAD relaxed 56 starts, and then 48 changes to the lowest. The starts brought the free molecule down onto the layer or into a hole in it, or took its poses from the clean face, so a lower form may lie behind a barrier. Some were set aside, as two spectators came within bonding distance (5 starts); one of the slab's atoms left its site (1 start). Another learned potential relaxed the lowest again. DFT relaxed 5 of the proposed structures.", "reaction": "Si3H8(g) → Si3H8*", "its_energy_eV": {"covered": {"rev-vdW-DF2": -0.41, "r²SCAN+rVV10": -0.43, "optB88-vdW": -0.57, "RPBE": 0.36, "range": "0.93 eV, 210% of their mean size (0.16 eV without RPBE)", "signs": "differ, but only by RPBE's"}, "clean": {"rev-vdW-DF2": -0.55, "r²SCAN+rVV10": -0.53, "optB88-vdW": -0.64, "RPBE": 0.28}}, "rise_from_the_clean_face_eV": {"rev-vdW-DF2": 0.13, "r²SCAN+rVV10": 0.1, "optB88-vdW": 0.07, "RPBE": 0.08, "range": "0.06 eV, of values near zero (0.06 eV without RPBE)", "signs": "agree"}, "in_rev-vdW-DF2": {"bonded": "it lies clear of the slab", "bonded_on_the_clean_face": "no bond to the slab", "bonds_to_the_slab_Å": "none, and the nearest contact is 3.96 Å", "own_bonds_Å": {"Si1–H2": 1.49, "Si1–H3": 1.5, "Si1–H4": 1.5, "Si1–Si5": 2.34, "Si5–H6": 1.5, "Si5–H7": 1.5, "Si5–Si8": 2.35, "Si8–H9": 1.5, "Si8–H10": 1.49, "Si8–H11": 1.49}, "bader_charge_e": 0.0, "bader_charges_e": {"Si1": 1.92, "Si5": 1.28, "Si8": 1.96}, "work_function_eV": {"the_layer_alone": 4.54, "with_it": 4.57}, "wavenumbers_cm-1": "36 42 48 60 64 87 111 181 225 332 381 416 435 451 554 576 679 684 842 857 898 910 914 919 925 2126 2133 2136 2141 2144 2153 2160 2176", "to_the_nearest_spectators_Å": ["H4–H(l) 2.30", "Si1–H(l) 3.00", "Si8–C(l) 3.61"], "structure_Å": "Si1 0.00 0.00 5.12; H2 0.21 1.47 5.25; H3 -1.38 -0.34 5.58; H4 0.10 -0.37 3.67; Si5 1.57 -1.26 6.32; H6 2.93 -1.06 5.74; H7 1.60 -0.79 7.74; Si8 0.92 -3.51 6.28; H9 -0.20 -3.69 7.25; H10 0.44 -3.90 4.92; H11 2.04 -4.42 6.67; H(l) -0.79 -2.41 3.10; H(l) -0.69 1.58 2.66; C(l) 3.44 -3.53 3.69"}, "notes": ["Some of the clean face's values are from a cell of another width."], "run_times": ["a search for a fragment's layers with the learned potential PET-MAD (212 atoms): 7,600 s on 16 vCPUs (AMD EPYC).", "anneals by molecular dynamics, and relaxations with a learned potential, and not DFT (172 atoms): 122 s on one shared H100.", "relaxations with a learned potential, and not DFT, 2 runs (172 to 183 atoms): 2 to 3 s each on one shared H100.", "rev-vdW-DF2 relaxation of a slab in our DFT code, 9 runs (172 to 183 atoms): 316 to 743 s each on 16 vCPUs (AMD EPYC, Intel Xeon).", "rev-vdW-DF2 single point on a slab in our DFT code, with a search for lower electronic states, 4 runs (172 to 183 atoms): 52 to 389 s each on 16 vCPUs (AMD EPYC, Intel Xeon).", "a search for a fragment's poses with the learned potential PET-MAD (123 atoms): 617 s on 16 vCPUs (AMD EPYC).", "a search for a fragment's poses among spectators with the learned potential PET-MAD (183 atoms): 1,495 s on 16 vCPUs (Intel Xeon).", "r²SCAN+rVV10 single point on a slab in our DFT code, with a search for lower electronic states, 2 runs (172 to 183 atoms): 218 to 224 s each on 16 vCPUs (Intel Xeon).", "optB88-vdW single point on a slab in our DFT code, with a search for lower electronic states, 2 runs (172 to 183 atoms): 80 to 162 s each on 16 vCPUs (Intel Xeon).", "RPBE single point on a slab in our DFT code, with a search for lower electronic states, 2 runs (172 to 183 atoms): 37 to 71 s each on 16 vCPUs (AMD EPYC, Intel Xeon).", "rev-vdW-DF2 force constants of an adsorbate by finite differences in our DFT code, 2 runs (183 atoms): 600 to 1,186 s each on 16 vCPUs (AMD EPYC, Intel Xeon)."]}